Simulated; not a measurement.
{"formula": "NiSnBi", "space_group": "R-3m", "property": "electric field gradients and quadrupole couplings", "method": {"name": "r²SCAN+rVV10", "program": "our DFT code", "known_error": "In our tests on 74 crystals, 83 quadrupole couplings of various elements lay typically 10% from the measured ones, and within 25% four times in five, though small ones can be far off."}, "notes": ["The gradients are for atoms at rest. Vzz is the tensor's principal value of largest size. A coupling is the size of eQVzz/h, for the isotope's tabulated quadrupole moment Q (Stone, IAEA, INDC(NDS)-0833, 2021, and for Bi arXiv:2503.19488). The gradients are calculated with harder PAW data than usual, which can change the gradients at elements other than Bi by about a tenth.", "Spin–orbit coupling is left out, which can move the gradients at and beside Sn and Bi. In our tests it moved some heavy elements' by next to nothing, and Bi's in Bi₂Se₃ by over half.", "The gradient at Ni is less sure than the known error says. In our repeats of gradients over 0.3 × 10²¹ V/m² that passed our other checks, our DFT code's and VASP's sizes differed by over a quarter at 17 of 48 sites of Ni and 12 of 44 of Ir, against 4% of all others."], "caution": "Some of these results are doubtful; see the notes after them.", "structure": {"cell": {"a": 4.229, "c": 26.486}, "sites": [["Ni", "6c", 0, 0, 0.2314], ["Sn", "6c", 0, 0, 0.1307], ["Bi", "6c", 0, 0, 0.3862]], "relaxed_in": "r²SCAN+rVV10", "starting_structure": "a calculated one from the Alexandria database"}, "values": {"sites": {"Ni": {"Vzz_1e21_V_per_m2": 0.64, "asymmetry": 0.0, "isotope": "61Ni", "quadrupole_coupling_size_MHz": 2.52, "highest_NQR_line_MHz": 1.26}, "Sn": {"Vzz_1e21_V_per_m2": 7.4, "asymmetry": 0.0}, "Bi": {"Vzz_1e21_V_per_m2": 22.3, "asymmetry": 0.0, "Vzz_axis": "along c", "isotope": "209Bi", "quadrupole_coupling_size_MHz": 228, "highest_NQR_line_MHz": 38.0}}}, "ground_state": {"method": "r²SCAN+rVV10", "program": "our DFT code", "energy_above_hull_meV_per_atom": 101, "magnetic_order": "none"}, "notes_on_the_results": {"notes": ["By Löwdin's projections, Bi's p orbital along the axis of Vzz holds 1.01 electrons, and the two across it 1.09 each on average. These counts move charge from anions to cations, so they compare only between sites with like neighbours, and to about 0.03 electron. In our tests an imbalance of under 0.2 electron followed the gradient poorly.", "At Ni and Sn, a coarser mesh of k-points may change the gradient by up to a quarter, or by 0.04 × 10²¹ V/m² where it is small."]}, "run_times": {"this_property": ["Our DFT code, r²SCAN+rVV10 single point with electric field gradients, 2 runs (6 atoms, 800 eV cutoff): 23 s (1,350 k-points) and 45 s (3,200 k-points) on 16 vCPUs (Intel Xeon).", "Our DFT code, r²SCAN+rVV10 single point (6 atoms, 722 k-points): 13 s on 4 vCPUs (AMD EPYC).", "Together these used 19 vCPU-minutes."]}}